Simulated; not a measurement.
{"formula": "C10H15N3O5", "space_group": "P2_1", "property": "electric field gradients and quadrupole couplings", "method": {"name": "r²SCAN+rVV10", "program": "dft", "known_error": "In our tests on 74 crystals, 83 quadrupole couplings of various elements lay typically 10% from the measured ones, and within 25% four times in five, though small ones can be far off."}, "notes": ["The gradients are for atoms at rest. Vzz is the tensor's principal value of largest size. A coupling is the size of eQVzz/h, for the isotope's tabulated quadrupole moment Q (Stone, IAEA, INDC(NDS)-0833, 2021). A site's number counts its element's sites in the structure's order.", "Our tests had no ²H, and no ¹⁴N in a molecule. Where water or a CH₃, NH₃ or NH₄ group turns, a measured coupling is an average, and can be far smaller.", "The remaining notes are on the crystal's structure and ground state.", "In a crystal of molecules, the gap in r²SCAN+rVV10 was typically 35 to 45% narrower than by G₀W₀ in our tests."], "caution": "Some of these results are doubtful; see the notes after them.", "structure": {"cell": {"a": 4.875, "b": 12.905, "c": 8.74, "beta": 92.28}, "sites": [["C", "2a", 0.0159, 0.0026, 0.1361], ["C", "2a", 0.1017, 0.6754, 0.7968], ["C", "2a", 0.1559, 0.078, 0.5062], ["C", "2a", 0.1921, 0.9628, 0.5383], ["C", "2a", 0.185, 0.5, 0.976], ["C", "2a", 0.2521, 0.4016, 0.0582], ["C", "2a", 0.2757, 0.0915, 0.3494], ["C", "2a", 0.339, 0.5929, 1.0001], ["C", "2a", 0.454, 0.9373, 0.4553], ["C", "2a", 0.4606, 0.8275, 0.3938], ["H", "2a", 0.1524, 0.9379, 0.1585], ["H", "2a", 0.0555, 0.6051, 0.4907], ["H", "2a", 0.0228, 0.9176, 0.4856], ["H", "2a", 0.0757, 0.3492, 0.0471], ["H", "2a", 0.1721, 0.8696, 0.7144], ["H", "2a", 0.2781, 0.1226, 0.5905], ["H", "2a", 0.2659, 0.8108, 0.3308], ["H", "2a", 0.2977, 0.414, 0.1804], ["H", "2a", 0.3786, 0.1657, 0.3355], ["H", "2a", 0.3747, 0.168, 0.8652], ["H", "2a", 0.3667, 0.3352, 0.8009], ["H", "2a", 0.3682, 0.4517, 0.4667], ["H", "2a", 0.3998, 0.0362, 0.8274], ["H", "2a", 0.4479, 0.7937, 0.9587], ["H", "2a", 0.474, 0.7751, 0.4921], ["O", "2a", 0.0628, 0.7487, 0.7058], ["O", "2a", 0.2131, 0.9437, 0.6973], ["O", "2a", 0.3123, 0.3084, 0.6988], ["O", "2a", 0.4627, 0.0102, 0.33], ["O", "2a", 0.4869, 0.358, 0.9877], ["N", "2a", 0.0614, 0.0876, 0.2234], ["N", "2a", 0.2921, 0.6772, 0.9126], ["N", "2a", 0.467, 0.0993, 0.8883]], "relaxed_in": "r²SCAN+rVV10", "starting_structure": "a measured one from the Crystallography Open Database"}, "values": {"sites": {"C1": {"Vzz_1e21_V_per_m2": -3.59, "asymmetry": 0.8}, "C2": {"Vzz_1e21_V_per_m2": 2.16, "asymmetry": 0.94}, "C3": {"Vzz_1e21_V_per_m2": 0.82, "asymmetry": 0.89}, "C4": {"Vzz_1e21_V_per_m2": 3.13, "asymmetry": 0.41}, "C5": {"Vzz_1e21_V_per_m2": -0.74, "asymmetry": 0.61}, "C6": {"Vzz_1e21_V_per_m2": 3.72, "asymmetry": 0.35}, "C7": {"Vzz_1e21_V_per_m2": -3.82, "asymmetry": 0.75}, "C8": {"Vzz_1e21_V_per_m2": 3.28, "asymmetry": 0.55}, "C9": {"Vzz_1e21_V_per_m2": 4.28, "asymmetry": 0.09}, "C10": {"Vzz_1e21_V_per_m2": 3.29, "asymmetry": 0.28}, "H1": {"Vzz_1e21_V_per_m2": 2.8, "asymmetry": 0.08, "isotope": "2H", "quadrupole_coupling_size_MHz": 0.193, "highest_NQR_line_MHz": 0.149}, "H2": {"Vzz_1e21_V_per_m2": 2.81, "asymmetry": 0.02, "isotope": "2H", "quadrupole_coupling_size_MHz": 0.194, "highest_NQR_line_MHz": 0.147}, "H3": {"Vzz_1e21_V_per_m2": 2.53, "asymmetry": 0.05, "isotope": "2H", "quadrupole_coupling_size_MHz": 0.175, "highest_NQR_line_MHz": 0.133}, "H4": {"Vzz_1e21_V_per_m2": 2.64, "asymmetry": 0.05, "isotope": "2H", "quadrupole_coupling_size_MHz": 0.182, "highest_NQR_line_MHz": 0.139}, "H5": {"Vzz_1e21_V_per_m2": 2.95, "asymmetry": 0.19, "isotope": "2H", "quadrupole_coupling_size_MHz": 0.204, "highest_NQR_line_MHz": 0.162}, "H6": {"Vzz_1e21_V_per_m2": 2.72, "asymmetry": 0.04, "isotope": "2H", "quadrupole_coupling_size_MHz": 0.188, "highest_NQR_line_MHz": 0.143}, "H7": {"Vzz_1e21_V_per_m2": 2.57, "asymmetry": 0.06, "isotope": "2H", "quadrupole_coupling_size_MHz": 0.178, "highest_NQR_line_MHz": 0.136}, "H8": {"Vzz_1e21_V_per_m2": 2.65, "asymmetry": 0.03, "isotope": "2H", "quadrupole_coupling_size_MHz": 0.183, "highest_NQR_line_MHz": 0.139}, "H9": {"Vzz_1e21_V_per_m2": 2.63, "asymmetry": 0.05, "isotope": "2H", "quadrupole_coupling_size_MHz": 0.182, "highest_NQR_line_MHz": 0.139}, "H10": {"Vzz_1e21_V_per_m2": 3.6, "asymmetry": 0.17, "isotope": "2H", "quadrupole_coupling_size_MHz": 0.249, "highest_NQR_line_MHz": 0.197}, "H11": {"Vzz_1e21_V_per_m2": 3.2, "asymmetry": 0.18, "isotope": "2H", "quadrupole_coupling_size_MHz": 0.221, "highest_NQR_line_MHz": 0.176}, "H12": {"Vzz_1e21_V_per_m2": 2.62, "asymmetry": 0.05, "isotope": "2H", "quadrupole_coupling_size_MHz": 0.181, "highest_NQR_line_MHz": 0.138}, "H13": {"Vzz_1e21_V_per_m2": 3.05, "asymmetry": 0.2, "isotope": "2H", "quadrupole_coupling_size_MHz": 0.211, "highest_NQR_line_MHz": 0.169}, "H14": {"Vzz_1e21_V_per_m2": 2.66, "asymmetry": 0.14, "isotope": "2H", "quadrupole_coupling_size_MHz": 0.184, "highest_NQR_line_MHz": 0.145}, "H15": {"Vzz_1e21_V_per_m2": 2.71, "asymmetry": 0.07, "isotope": "2H", "quadrupole_coupling_size_MHz": 0.187, "highest_NQR_line_MHz": 0.143}, "O1": {"Vzz_1e21_V_per_m2": -12.8, "asymmetry": 0.74, "isotope": "17O", "quadrupole_coupling_size_MHz": 7.95, "highest_NQR_line_MHz": 2.2}, "O2": {"Vzz_1e21_V_per_m2": 15.8, "asymmetry": 0.99, "isotope": "17O", "quadrupole_coupling_size_MHz": 9.81, "highest_NQR_line_MHz": 2.6}, "O3": {"Vzz_1e21_V_per_m2": 15.9, "asymmetry": 0.99, "isotope": "17O", "quadrupole_coupling_size_MHz": 9.83, "highest_NQR_line_MHz": 2.6}, "O4": {"Vzz_1e21_V_per_m2": 18.3, "asymmetry": 0.9, "isotope": "17O", "quadrupole_coupling_size_MHz": 11.4, "highest_NQR_line_MHz": 3.05}, "O5": {"Vzz_1e21_V_per_m2": 15.4, "asymmetry": 0.92, "isotope": "17O", "quadrupole_coupling_size_MHz": 9.56, "highest_NQR_line_MHz": 2.56}, "N1": {"Vzz_1e21_V_per_m2": -6.17, "asymmetry": 0.04, "Vzz_axis": "at 89° to its shortest bond (to C)", "isotope": "14N", "quadrupole_coupling_size_MHz": 3.05, "highest_NQR_line_MHz": 2.32}, "N2": {"Vzz_1e21_V_per_m2": -5.66, "asymmetry": 0.99, "isotope": "14N", "quadrupole_coupling_size_MHz": 2.8, "highest_NQR_line_MHz": 2.79}, "N3": {"Vzz_1e21_V_per_m2": -7.06, "asymmetry": 0.37, "Vzz_axis": "at 89° to the line to its nearest atom, an H", "isotope": "14N", "quadrupole_coupling_size_MHz": 3.49, "highest_NQR_line_MHz": 2.93}}}, "ground_state": {"method": "r²SCAN+rVV10", "program": "dft", "energy_above_hull_meV_per_atom": 196, "magnetic_order": "none"}, "notes_on_the_results": {"notes": ["By Löwdin's projections, N1's p orbital along the axis of Vzz holds 1.50 electrons, and the two across it 1.20 each on average; N2's p orbital along the axis of Vzz holds 1.54 electrons, and the two across it 1.25 each on average; N3's p orbital along the axis of Vzz holds 1.65 electrons, and the two across it 1.29 each on average. These counts move charge from anions to cations, so they compare only between sites with like neighbours, and to about 0.03 electron. In our tests such counts followed large changes of a gradient, but not always those of about 10%.", "Where the asymmetry is near 1, Vzz's sign and axis say little.", "The remaining notes are on the crystal's structure and ground state.", "Its volume ends 5% smaller than in the measured structure from which it began. The calculation leaves out thermal and zero-point expansion."]}, "run_times": {"this_property": ["r²SCAN+rVV10 single point with electric field gradients (66 atoms, 72 k-points): 30 s on 16 vCPUs (AMD EPYC).", "r²SCAN+rVV10 single point (66 atoms, 72 k-points): 35 s on 16 vCPUs (AMD EPYC).", "Together these used 17 vCPU-minutes."]}}